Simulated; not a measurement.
{"step": "TiHN* → TiN* + H*", "face": "TiN(100)", "about": "Part of a network of reactions for the thermal atomic layer deposition of TiN on itself. The slab was cut from the crystal at rev-vdW-DF2's lattice (a = 4.230 Å), and is 6.4 Å thick, with its lowest 50% of atoms held and N and Ti outermost. In rev-vdW-DF2 it had the lowest surface energy of 6 endings with the film's own formula, of 6 low-index faces that aren't polar, each in its smallest cell. In rev-vdW-DF2's tests of this slab with Cl, CO and an adatom, a finer k-mesh than the energies' moved an energy of adsorption by up to 0.03 eV (1.4%), a wider cell (where the site was the same) by 0.010 eV (0.5%), and more held layers by 0.12 eV (6.2%), where the percentages are of those energies' mean size. Its low work function can bring the program's warning of density in the vacuum, but 7.5 Å more vacuum moved the energies of NH₃, NH₂ and Br by under 0.001 eV (0.1% of their binding). Vibrations are taken on a rigid slab, so by the reduced mass the stretch of a bond to one of its N, other than H's, can be a quarter or more too low.", "method": "Plane-wave PAW DFT in our DFT code. rev-vdW-DF2 made the structures and vibrations, from starts that learned potentials proposed, and r²SCAN+rVV10, optB88-vdW and RPBE are single points on those structures. optB88-vdW is close kin to rev-vdW-DF2, so their agreement shows little, and RPBE has no dispersion, so it binds large fragments too weakly. A star marks what is adsorbed. Each fragment is alone in its cell on a clean face, where a film that grows is crowded and rough. Energies are electronic, with no zero-point energy unless they say so. The slab is Ti48N48, with its lowest 48 atoms held, in a cell of 1.07 nm² by 22.5 Å, with a dipole correction. Its k-mesh is 2×2 shifted for structures and 3×3 for energies, which are extrapolated from a Gaussian smearing of 0.2 eV. Each energy had a search for lower electronic states. rev-vdW-DF2's also tested for a magnet, and the other methods have spin only where it found one. Wavenumbers are with the slab held still, so by the reduced mass the stretch of a bond to one of its atoms is too low, by up to about half where that atom is much the lighter. Reactants and products are each at their lowest found, and apart, from runs that aren't among those timed here. Atoms count as bonded within 1.22 times the sum of their covalent radii plus 0.1 Å, and hollows of different stacking aren't told apart.", "search": "The learned potential PET-MAD began 18 scans and 40 guesses with the bonds half made, and refined the lowest, which it also tried at 24 other places. Another learned potential climbed from 32 copies of the lowest tops. DFT tried 4 of the lowest paths, and a lower one may exist. Moves between sites and conformers are taken to be faster than the step. One calculator jumped between all these structures, which is the likely cause of any warning on its trajectory's energy.", "known_errors": ["Against 15 barriers of small molecules on Ru, Rh, Ir and NiAl, derived from measurements (three are those of functionals that match molecular beams, one of them RPBE), the mean absolute error was 0.41 eV (46% of the mean size) in rev-vdW-DF2, 0.50 (55%) in r²SCAN+rVV10, 0.35 (39%) in optB88-vdW and 0.16 (18%) in RPBE. On average rev-vdW-DF2 put the 7 from the gas 0.56 eV (77%) too low, the 5 splittings on the surface 0.29 eV (31%) too low and the 3 recombinations 0.28 eV (22%) too high. In rev-vdW-DF2, 29 differences between them of over 0.2 eV (0.87 on average) were 58% off, and 86% had the right sign. So rev-vdW-DF2 missed our pass mark (0.2 eV and 25%, with differences under 50% off and 85% right in sign). RPBE met it. Trends between faces are barely tested. No measured case had a halogen, a precursor or a large ligand, or was on Mo or a silicide.", "In all 26 whole reactions that were checked against tabulated enthalpies (of metal halides, carbonyls and RuO₄), all four methods put the way from the gaseous precursor to the film too far uphill, by a mean 1.6 to 1.9 eV a molecule (47% to 57% of the mean size). Their spread doesn't show this error, and how it's shared among the steps is unknown.", "A random 162 steps were searched again on PET-MAD alone, about three times as hard and from another seed. In rev-vdW-DF2 its top was over 0.1 eV lower (about 14% of a typical barrier) in 24, and that much higher in 11. Only 10 of the lower ones were converged saddles that lead to the products, and those were at most 0.5 eV lower.", "As a test of the program alone, VASP made r²SCAN+rVV10 single points on the same structures for 1099 steps of smaller fragments without spin. Its barriers differed from our DFT code's by a mean 0.004 eV (0.6% of their mean size), and by at most 0.03."], "outcome": "The top is a saddle that was converged on DFT's forces, with a negative curvature along its mode. DFT relaxations from its two sides gave the structures before and after it. Those could stop at 0.05 eV/Å, so either may be a shelf and no true minimum.", "top_above_the_reactants_eV": {"rev-vdW-DF2": 1.39, "r²SCAN+rVV10": 1.44, "optB88-vdW": 1.38, "RPBE": 1.41, "range": "0.06 eV, 4% of their mean size (0.06 eV without RPBE)"}, "reaction_energy_eV": {"rev-vdW-DF2": 1.04, "r²SCAN+rVV10": 1.02, "optB88-vdW": 0.99, "RPBE": 0.99, "range": "0.05 eV, 5% of their mean size (0.05 eV without RPBE)", "signs": "agree"}, "rates": {"about": "By transition-state theory, at kT/h over the highest in free energy of the top and the two sides, with no tunnelling, diffusion or count of equivalent paths. Where two fragments meet, a constant is per site, and is to be multiplied by both coverages. The adsorbate's atoms vibrate harmonically on a rigid slab, with imaginary modes and those under 50 cm⁻¹ raised to that, which understates the entropy of what is loosely bound.", "°C": [200, 300, 400], "forward": {"rev-vdW-DF2_zero_point_change_to_the_top_eV": -0.07, "rev-vdW-DF2_prefactor_over_the_top_at_300_°C_per_s": "1.4e+13", "log10_rate_constant_per_s": {"rev-vdW-DF2": [-0.9, 1.6, 3.4], "r²SCAN+rVV10": [-1.5, 1.1, 3.0], "optB88-vdW": [-0.8, 1.7, 3.4], "RPBE": [-1.1, 1.4, 3.2], "range": [0.7, 0.6, 0.4], "range_without_RPBE": [0.7, 0.6, 0.4]}}, "backward": {"rev-vdW-DF2_zero_point_change_to_the_top_eV": -0.04, "rev-vdW-DF2_prefactor_over_the_top_at_300_°C_per_s": "6.5e+12", "log10_rate_constant_per_s": {"rev-vdW-DF2": [9.5, 10.1, 10.5], "r²SCAN+rVV10": [8.7, 9.4, 9.9], "optB88-vdW": [9.1, 9.8, 10.2], "RPBE": [8.7, 9.5, 10.0], "range": [0.8, 0.7, 0.6], "range_without_RPBE": [0.8, 0.7, 0.6]}}}, "in_rev-vdW-DF2": {"apart": {"TiHN*": "Ti to 1 N and 4 Ti; H to 1 Ti; N to 1 Ti", "TiN*": "Ti to 1 N and 4 Ti; N to 1 Ti", "H*": "H to 1 Ti"}, "along_the_path": {"before": {"eV_against_the_top_on_the_structures_mesh": -1.43, "parting_Ti1–H2_Å": 1.83, "bonded": "Ti to 1 N and 4 Ti; H to 1 Ti; N to 1 Ti"}, "top": {"eV_against_the_top_on_the_structures_mesh": 0.0, "parting_Ti1–H2_Å": 3.59, "bonded": "Ti to 1 N and 4 Ti; H to 1 Ti; N to 1 Ti"}, "after": {"eV_against_the_top_on_the_structures_mesh": -0.3, "parting_Ti1–H2_Å": 4.8, "bonded": "Ti to 1 N and 4 Ti; H to 1 Ti; N to 1 Ti"}}, "at_the_top": {"bonds_to_the_slab_Å": {"Ti1–N(s)": [1.92], "Ti1–Ti(s)": [2.75, 2.95, 3.04, 3.12], "H2–Ti(s)": [1.95], "N3–Ti(s)": [1.89]}, "own_bonds_Å": {"Ti1–N3": 1.73}, "bader_charge_e": -0.57, "bader_charges_e": {"Ti1": 1.11, "H2": -0.48, "N3": -1.2}, "work_function_eV": {"clean": 3.17, "with_it": 3.68}, "d_band_centre_of_the_bonded_atoms_when_clean_eV": 0.79, "largest_move_of_a_slab_atom_Å": 0.34, "wavenumbers_cm-1": "273i 88 188 195 318 562 786 818 989", "structure_Å": "Ti1 0.00 0.00 1.96; H2 2.96 1.99 1.53; N3 0.30 -1.70 2.03; Ti(s) 0.37 -2.06 0.18; Ti(s) -0.52 2.24 -0.14; Ti(s) 2.12 0.63 0.01; Ti(s) -2.23 -0.33 -0.09; N(s) -0.06 0.11 0.04; Ti(s) 3.64 2.97 -0.02"}}, "run_times": ["a search for a fragment's poses with the learned potential PET-MAD (99 atoms): 145 s on 16 vCPUs (Intel Xeon).", "a search for a step's saddles with the learned potential PET-MAD (99 atoms): 849 s on 16 vCPUs (Intel Xeon).", "rev-vdW-DF2 search for a saddle and its ends in our DFT code, with the learned potential PET-MAD choosing the steps, 2 runs (99 atoms): 349 to 2,121 s each on 16 vCPUs (AMD EPYC, Intel Xeon).", "rev-vdW-DF2 relaxation of a slab in our DFT code (96 atoms): 72 s on 16 vCPUs (Intel Xeon).", "rev-vdW-DF2 single point on a slab in our DFT code, with a search for lower electronic states, 3 runs (96 to 99 atoms): 50 to 450 s each on 16 vCPUs (AMD EPYC, Intel Xeon).", "r²SCAN+rVV10 single point on a slab in our DFT code, with a search for lower electronic states, 2 runs (96 to 99 atoms): 131 to 481 s each on 16 vCPUs (AMD EPYC, Intel Xeon).", "optB88-vdW single point on a slab in our DFT code, with a search for lower electronic states, 2 runs (96 to 99 atoms): 105 to 170 s each on 16 vCPUs (Intel Xeon).", "RPBE single point on a slab in our DFT code, with a search for lower electronic states, 2 runs (96 to 99 atoms): 47 to 57 s each on 16 vCPUs (AMD EPYC, Intel Xeon).", "searches for saddles and their ends with a learned potential, and not DFT (99 atoms): 12 s on one shared H100.", "rev-vdW-DF2 force constants of an adsorbate by finite differences in our DFT code (99 atoms): 203 s on 16 vCPUs (AMD EPYC)."]}